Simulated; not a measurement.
{"fragment": "Co(CH2CHCH)(CO)3", "formula": "CoC6H4O3", "face": "Co(0001)", "about": "Part of a network of reactions for the thermal atomic layer deposition of Co on itself. The slab was cut from the crystal at rev-vdW-DF2's lattice (a = 2.478, c = 4.003 Å), and is 6.0 Å thick, with its lowest 50% of atoms held. It's a magnet in rev-vdW-DF2, with up to 1.7 μB on an atom, and the learned potentials that proposed its structures take no spin. In rev-vdW-DF2's tests of this slab with Cl, CO and an adatom, a finer k-mesh than the energies' moved an energy of adsorption by up to 0.02 eV (1.2%), a wider cell (where the site was the same) by 0.01 eV (0.7%), and more held layers by 0.02 eV (0.9%), where the percentages are of those energies' mean size. r²SCAN+rVV10 makes the clean slab a stronger magnet than rev-vdW-DF2 does (1.80 μB an atom against 1.67), and can stand apart on it: counted from CH₄ and H₂, it puts a C atom 0.67 eV higher, against at most 0.13 on the pure metals without spin.", "method": "Plane-wave PAW DFT. rev-vdW-DF2 made the structures and vibrations, from starts that learned potentials proposed, and r²SCAN+rVV10, optB88-vdW and RPBE are single points on those structures. optB88-vdW is close kin to rev-vdW-DF2, so their agreement shows little, and RPBE has no dispersion, so it binds large fragments too weakly. A star marks what is adsorbed. Each fragment is alone in its cell on a clean face, where a film that grows is crowded and rough. Energies are electronic, with no zero-point energy unless they say so. The slab is Co100, with its lowest 50 atoms held, in a cell of 1.33 nm² by 25 Å, with a dipole correction. Its k-mesh is 2×2 shifted for structures and 2×2 shifted for energies, which are extrapolated from a Gaussian smearing of 0.2 eV. Each energy had a search for lower electronic states. rev-vdW-DF2's also tested for a magnet, and the other methods have spin only where it found one. Free molecules and solids were relaxed in rev-vdW-DF2 too, in cells and meshes of their own, and each method has one cutoff for them and the slab. Atoms count as bonded within 1.22 times the sum of their covalent radii plus 0.1 Å, and hollows of different stacking aren't told apart. Wavenumbers are with the slab held still, so by the reduced mass the stretch of a bond to one of its atoms is too low, by up to about half where that atom is much the lighter.", "search": "The learned potential PET-MAD relaxed 112 starts, which were made by docking it at random sites. It then tried 96 changes to the lowest. Another learned potential relaxed 144 more starts. DFT relaxed 4 of the proposed structures.", "known_errors": ["Against 9 binding energies of H, O and small molecules on Ru, Rh and Ir, derived from measurements, the mean absolute error was 0.33 eV (29% of the mean size) in rev-vdW-DF2, 0.49 (43%) in r²SCAN+rVV10, 0.33 (29%) in optB88-vdW and 0.29 (25%) in RPBE. In rev-vdW-DF2, all of them were too strong. RPBE's error is mostly that of NH₃ and two alkanes, which it binds too weakly or not at all. In rev-vdW-DF2, 7 differences between them of over 0.2 eV (0.61 on average) were 25% off, and 100% had the right sign. So rev-vdW-DF2 missed our pass mark (0.2 eV and 25%, with differences under 50% off and 85% right in sign). Trends between faces are barely tested. No measured case had a halogen, a precursor or a large ligand, or was on Mo or a compound.", "In all 26 whole reactions that were checked against tabulated enthalpies (of metal halides, carbonyls and RuO₄), all four methods put the way from the gaseous precursor to the film too far uphill, by a mean 1.6 to 1.9 eV a molecule (47% to 57% of the mean size). Their spread doesn't show this error, and how it's shared among the steps is unknown.", "A random 75 early fragments were searched again, about three times as hard and from another seed. In rev-vdW-DF2 that found a state over 0.1 eV lower (3% of a mean formation energy) in 6 of them, by at most 0.8 eV. The larger ones among them had had about 50 to 65 starts on PET-MAD, where later ones have 112."], "first_starts_that_became_something_else_on_PET-MAD": {"Co(CH2CHCH)(CO)2* + CO*": 24, "Co(CH2CHC)(CO)2* + CO* + H*": 11, "Co(CHCHCH)(CO)3* + H*": 4, "Co(CH2CHC)(CO)3* + H*": 3, "others": 8}, "formation_energy_eV": {"reaction": "Co(solid) + 6 CH4(g) + 3 H2O(g) → Co(CH2CHCH)(CO)3* + 13 H2(g)", "rev-vdW-DF2": 6.53, "r²SCAN+rVV10": 7.76, "optB88-vdW": 6.5, "RPBE": 9.62, "range": "3.12 eV, 41% of their mean size (1.26 eV without RPBE)", "signs": "agree"}, "in_rev-vdW-DF2": {"bonded": "Co to 3 Co; C to 3 Co (×4); C to 1 Co; O to 1 Co (×2)", "bonds_to_the_slab_Å": {"Co1–Co(s)": [2.33, 2.38, 2.74], "C2–Co(s)": [2.02, 2.21, 2.33], "C4–Co(s)": [2.01], "C6–Co(s)": [2.16, 2.16, 2.32], "C9–Co(s)": [1.99, 2.08, 2.23], "O10–Co(s)": [2.18], "C11–Co(s)": [1.96, 2.19, 2.21], "O12–Co(s)": [2.18]}, "own_bonds_Å": {"Co1–C2": 2.1, "C2–C4": 1.44, "C4–C6": 1.45, "C6–H7": 1.14, "Co1–C9": 1.9, "C9–O10": 1.23, "Co1–C11": 1.88, "C11–O12": 1.23, "Co1–C13": 1.75, "C13–O14": 1.15}, "bader_charge_e": -1.57, "bader_charges_e": {"Co1": 0.54, "C2": -0.43, "C4": -0.1, "C6": -0.3, "C9": 0.44, "O10": -1.07, "C11": 0.46, "O12": -1.08, "C13": 0.93, "O14": -1.11}, "work_function_eV": {"clean": 5.22, "with_it": 5.24}, "d_band_centre_of_the_bonded_atoms_when_clean_eV": -1.39, "moment_of_the_cell_μB": {"clean": 165.6, "with_it": 162.67}, "largest_move_of_a_slab_atom_Å": 0.14, "wavenumbers_cm-1": "51 55 77 127 131 135 161 180 206 208 227 258 283 314 333 350 364 375 379 428 445 491 497 541 550 710 782 858 948 1008 1051 1129 1179 1315 1352 1506 1529 2008 2522 2700 2933 3030", "poses_and_their_eV_above_it_on_the_structures_mesh": [["Co to 3 Co; C to 3 Co (×4); C to 1 Co; O to 1 Co (×2)", 0.0], ["Co to 3 Co; C to 3 Co (×2); C to 1 Co (×3)", 0.03], ["Co to 3 Co; C to 3 Co (×2); C to 1 Co (×3)", 0.08], ["Co to 3 Co; C to 3 Co (×2); C to 1 Co; C to 2 Co (×2); O to 1 Co (×2)", 0.09]], "structure_Å": "Co1 0.00 0.00 1.89; C2 0.51 2.02 1.62; H3 -0.40 2.55 1.99; C4 1.70 2.71 2.05; H5 1.62 3.58 2.72; C6 3.01 2.20 1.71; H7 3.09 1.07 1.84; H8 3.86 2.69 2.23; C9 0.63 -1.76 1.57; O10 0.69 -2.83 2.18; C11 -1.81 -0.37 1.59; O12 -2.73 -0.93 2.18; C13 0.05 0.00 3.65; O14 0.08 0.00 4.80; Co(s) -0.64 -1.28 -0.01; Co(s) -1.84 0.88 0.07; Co(s) 0.64 0.98 -0.12; Co(s) 1.90 3.08 0.08; Co(s) -0.62 3.06 0.03; Co(s) 3.16 0.90 0.00; Co(s) 4.36 3.06 0.03; Co(s) 0.64 -3.41 0.07; Co(s) 1.83 -1.18 0.10; Co(s) -3.13 -1.27 0.06"}, "doubts": ["Some of these results are doubtful; see the notes after them."], "notes_on_the_results": {"doubts": ["It changes the cell's moment by -2.9 μB in rev-vdW-DF2, but by +0.7 in r²SCAN+rVV10, so their magnetic states may differ."]}, "run_times": ["a search for a fragment's poses with the learned potential PET-MAD (114 atoms): 1,670 s on 16 vCPUs (Intel Xeon).", "relaxations with a learned potential, and not DFT (114 atoms): 47 s on one shared H100.", "rev-vdW-DF2 relaxation of a slab, 5 runs (100 to 114 atoms): 225 to 1,218 s each on 16 vCPUs (AMD EPYC, Intel Xeon).", "rev-vdW-DF2 single point on a slab, with a search for lower electronic states, 4 runs (100 to 114 atoms): 377 to 685 s each on 16 vCPUs (AMD EPYC, Intel Xeon).", "r²SCAN+rVV10 single point on a slab, with a search for lower electronic states, 2 runs (100 to 114 atoms): 836 to 985 s each on 16 vCPUs (AMD EPYC, Intel Xeon).", "optB88-vdW single point on a slab, with a search for lower electronic states, 2 runs (100 to 114 atoms): 289 to 511 s each on 16 vCPUs (AMD EPYC).", "RPBE single point on a slab, with a search for lower electronic states, 2 runs (100 to 114 atoms): 297 to 669 s each on 16 vCPUs (AMD EPYC, Intel Xeon).", "rev-vdW-DF2 force constants of an adsorbate by finite differences in the DFT code, 3 runs (114 atoms): 1,373 to 3,303 s each on 16 vCPUs (AMD EPYC, Intel Xeon)."]}